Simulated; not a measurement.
{"formula": "VO(SeO4)", "space_group": "C2/c", "property": "infrared spectrum", "method": {"name": "r²SCAN, from the harmonic vibrations at Γ and the Born charges, with those charges from Berry phases, and with the electronic permittivity in HSE06", "program": "dft", "known_error": "In our tests of r²SCAN on 200 measured infrared and Raman lines of 41 crystals, half of the frequencies were within 1.6% and nine in ten within 7%, soft ones worst, but no intensity was compared with a measurement; none of those tests was on a magnet."}, "notes": ["In our tests HSE06's electronic permittivity was 5% below the measured one in MnO, and 7 to 25% below PBEsol+U's in four oxides.", "By symmetry, the optical modes are 8Ag + 10Bg, seen in Raman spectra alone; and 10Au + 11Bu, seen in infrared spectra alone.", "Only a few kinds of bond are examined in naming a mode's motion, so it may also stretch others.", "The lines are at their harmonic, transverse frequencies, and a negative one is imaginary. Stability away from Γ wasn't calculated. Intensities are areas, averaged over directions and for a mole of the formula as it's written. A relative one has the largest as 100, and is null where symmetry forbids the line. Brackets give the direction of the field that is absorbed. Only the main shares of the kinetic energy are given.", "The remaining notes are on the crystal's structure and ground state.", "r²SCAN can choose the wrong magnetic order, or give one to a crystal that really has none."], "caution": "Some of these results are doubtful; see the notes after them.", "values": {"infrared_active_lines": 21, "strongest_line_cm-1": null, "as_calculated_for_the_unstable_structure": {"strongest_line_cm-1": null, "its_intensity_km_per_mol": null, "total_intensity_km_per_mol": 15048, "highest_polar_longitudinal_frequency_cm-1": 975, "lines": [{"frequency_cm-1": -442, "symmetry": "Bu (⊥ b)", "relative_intensity": 100, "raman_active": false, "kinetic_energy": "V 54%, O 46%"}, {"frequency_cm-1": 74, "symmetry": "Bg", "relative_intensity": null, "raman_active": true, "kinetic_energy": "O 72%, Se 28%"}, {"frequency_cm-1": 116, "symmetry": "Au (∥ b)", "relative_intensity": 0, "raman_active": false, "kinetic_energy": "O 85%"}, {"frequency_cm-1": 117, "symmetry": "Bg", "relative_intensity": null, "raman_active": true, "kinetic_energy": "O 69%, Se 31%"}, {"frequency_cm-1": 151, "symmetry": "Bu (⊥ b)", "relative_intensity": 2, "raman_active": false, "kinetic_energy": "O 51%, V 42%"}, {"frequency_cm-1": 162, "symmetry": "Ag", "relative_intensity": null, "raman_active": true, "kinetic_energy": "O 91%"}, {"frequency_cm-1": 194, "symmetry": "Ag", "relative_intensity": null, "raman_active": true, "kinetic_energy": "Se 56%, O 44%"}, {"frequency_cm-1": 204, "symmetry": "Bg", "relative_intensity": null, "raman_active": true, "kinetic_energy": "O 66%, Se 34%"}, {"frequency_cm-1": 210, "symmetry": "Bu (⊥ b)", "relative_intensity": 2, "raman_active": false, "kinetic_energy": "O 63%, V 35%"}, {"frequency_cm-1": 214, "symmetry": "Au (∥ b)", "relative_intensity": 1, "raman_active": false, "kinetic_energy": "O 69%, Se 18%"}, {"frequency_cm-1": 236, "symmetry": "Au (∥ b)", "relative_intensity": 1, "raman_active": false, "kinetic_energy": "V 68%, O 32%"}, {"frequency_cm-1": 253, "symmetry": "Bu (⊥ b)", "relative_intensity": 2, "raman_active": false, "kinetic_energy": "O 78%"}, {"frequency_cm-1": 262, "symmetry": "Bu (⊥ b)", "relative_intensity": 9, "raman_active": false, "kinetic_energy": "O 68%, V 24%"}, {"frequency_cm-1": 291, "symmetry": "Ag", "relative_intensity": null, "raman_active": true, "kinetic_energy": "O 99%"}, {"frequency_cm-1": 294, "symmetry": "Bg", "relative_intensity": null, "raman_active": true, "kinetic_energy": "O 59%, Se 41%"}, {"frequency_cm-1": 300, "symmetry": "Au (∥ b)", "relative_intensity": 0, "raman_active": false, "kinetic_energy": "O 94%"}, {"frequency_cm-1": 315, "symmetry": "Ag", "relative_intensity": null, "raman_active": true, "kinetic_energy": "O 100%"}, {"frequency_cm-1": 326, "symmetry": "Bu (⊥ b)", "relative_intensity": 4, "raman_active": false, "kinetic_energy": "O 58%, V 33%"}, {"frequency_cm-1": 342, "symmetry": "Bg", "relative_intensity": null, "raman_active": true, "kinetic_energy": "O 94%"}, {"frequency_cm-1": 352, "symmetry": "Bu (⊥ b)", "relative_intensity": 0, "raman_active": false, "kinetic_energy": "O 50%, Se 27%, V 23%"}, {"frequency_cm-1": 355, "symmetry": "Au (∥ b)", "relative_intensity": 4, "raman_active": false, "kinetic_energy": "V 71%, O 21%"}, {"frequency_cm-1": 370, "symmetry": "Bg", "relative_intensity": null, "raman_active": true, "kinetic_energy": "O 94%"}, {"frequency_cm-1": 382, "symmetry": "Bu (⊥ b)", "relative_intensity": 3, "raman_active": false, "kinetic_energy": "O 78%, V 18%"}, {"frequency_cm-1": 430, "symmetry": "Ag", "relative_intensity": null, "raman_active": true, "kinetic_energy": "O 100%"}, {"frequency_cm-1": 431, "symmetry": "Au (∥ b)", "relative_intensity": 2, "raman_active": false, "kinetic_energy": "O 96%"}, {"frequency_cm-1": 468, "symmetry": "Bu (⊥ b)", "relative_intensity": 0, "raman_active": false, "kinetic_energy": "O 73%"}, {"frequency_cm-1": 473, "symmetry": "Bg", "relative_intensity": null, "raman_active": true, "kinetic_energy": "O 83%, Se 17%"}, {"frequency_cm-1": 490, "symmetry": "Ag", "relative_intensity": null, "raman_active": true, "kinetic_energy": "O 85%, Se 15%"}, {"frequency_cm-1": 513, "symmetry": "Au (∥ b)", "relative_intensity": 0, "raman_active": false, "kinetic_energy": "O 76%"}, {"frequency_cm-1": 557, "symmetry": "Au (∥ b)", "relative_intensity": 0, "raman_active": false, "kinetic_energy": "V 89%"}, {"frequency_cm-1": 747, "symmetry": "Bg", "relative_intensity": null, "raman_active": true, "kinetic_energy": "O 89%", "motion": "stretches Se–O"}, {"frequency_cm-1": 805, "symmetry": "Bu (⊥ b)", "relative_intensity": 11, "raman_active": false, "kinetic_energy": "O 78%, Se 21%", "motion": "stretches Se–O"}, {"frequency_cm-1": 819, "symmetry": "Au (∥ b)", "relative_intensity": 11, "raman_active": false, "kinetic_energy": "O 82%, Se 18%", "motion": "stretches Se–O"}, {"frequency_cm-1": 821, "symmetry": "Bu (⊥ b)", "relative_intensity": 7, "raman_active": false, "kinetic_energy": "O 82%, Se 18%", "motion": "stretches Se–O"}, {"frequency_cm-1": 833, "symmetry": "Bg", "relative_intensity": null, "raman_active": true, "kinetic_energy": "O 82%, Se 18%", "motion": "stretches Se–O"}, {"frequency_cm-1": 838, "symmetry": "Ag", "relative_intensity": null, "raman_active": true, "kinetic_energy": "O 86%", "motion": "stretches Se–O"}, {"frequency_cm-1": 870, "symmetry": "Au (∥ b)", "relative_intensity": 0, "raman_active": false, "kinetic_energy": "O 97%", "motion": "stretches Se–O"}, {"frequency_cm-1": 887, "symmetry": "Ag", "relative_intensity": null, "raman_active": true, "kinetic_energy": "O 97%", "motion": "stretches Se–O"}, {"frequency_cm-1": 948, "symmetry": "Bg", "relative_intensity": null, "raman_active": true, "kinetic_energy": "O 91%", "motion": "stretches Se–O"}]}}, "structure": {"cell": {"a": 7.436, "b": 7.559, "c": 7.055, "beta": 118.76}, "sites": [["V", "4a", 0, 0, 0], ["Se", "4e", 0, 0.3802, 0.25], ["O", "4e", 0, 0.9546, 0.25], ["O", "8f", 0.0149, 0.2602, 0.4523], ["O", "8f", 0.1955, 0.4832, 0.8413]], "relaxed_in": "r²SCAN", "starting_structure": "a calculated one from the Alexandria database"}, "ground_state": {"method": "r²SCAN", "program": "dft", "energy_above_hull_meV_per_atom": 124, "magnetic_order": "antiferromagnetic"}, "notes_on_the_results": {"notes": ["The mode at 442i cm⁻¹ would give the strongest line if its frequency were real. No line or strength counts as a value, since the structure is unstable.", "The Born charges, as means over directions and each element's atoms, are 7.34 for V, 4.34 for Se and −2.34 for O. A line's dipole needn't follow from the mean Born charges, since their principal values run from 3.79 to 13.00 for V and from −10.42 to −0.87 for O.", "An imaginary frequency means that in r²SCAN the crystal would distort along that vibration. Moving the atoms along the vibration at 442i cm⁻¹ would lower the space group to Cc.", "The remaining notes are on the crystal's structure and ground state.", "Another structure of this formula, one built by analogy with a form of VSO₅, in space group Pnma, lies 27 meV per atom below the crystal.", "Without a U, the gap in r²SCAN of a compound with moments on an open d shell can be several times too narrow."]}, "run_times": {"this_property": ["r²SCAN finite-difference Γ-point phonons with their ground state (28 atoms, 120 k-points, spin-polarised): 19 min on 16 vCPUs (Intel Xeon).", "r²SCAN single point with Berry-phase polarisation, 22 runs (28 atoms, 150 k-points, spin-polarised): 18 s to 5.8 min each on 16 vCPUs (Intel Xeon), summing to 58 min.", "HSE06 single point (28 atoms, 3×3×3 k-mesh, spin-polarised): 82 s on 16 vCPUs (Intel Xeon).", "HSE06 DFPT permittivity and Born charges with their ground state (28 atoms, 3×3×3 k-mesh, further k-points of its own for the field's response, spin-polarised): 26 min on 32 vCPUs (Intel Xeon).", "Together these used 35 vCPU-hours."]}}